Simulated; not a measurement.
{"title": "Au dissolved in TiSi", "series": ["Au in silicides, between the sites", "Au in silicides, on a metal's site", "Au in silicides, on a non-metal's site", "Guests in TiSi, between the sites", "Guests in TiSi, on the Si site", "Guests in TiSi, on the Ti site"], "method": "Plane-wave PAW DFT in our DFT code, in a neutral periodic cell of the ideal crystal, of fixed size, at 0 K, with no zero-point energy or spin–orbit coupling. The learned potential PET-MAD-S 1.6 proposed starting structures, and gives none of the values. r²SCAN relaxed them with quicker settings: a 2×2×2 k-mesh, a smearing of 0.2 eV, coarser grids, larger cores for a host's late metals, and plane waves that fade out around 390 eV. r²SCAN's energies are single points at those structures, on a 6×6×5 mesh (interpolated from a coarser one) with that cutoff at 450 eV and a search for lower electronic and magnetic states, and are extrapolated from a smearing of 0.1 eV to none. PBEsol, RPBE and optB86b-vdW gave single points on the coarse mesh, with spin only where r²SCAN has moments and with those structures stretched to each one's own lattice, and take r²SCAN's correction for the mesh.", "definitions": "A solution energy is that of putting one guest atom in the crystal, and is positive where that costs energy. The guest comes from face-centred cubic Au. A removed host atom goes to a reservoir at either of two limits. Each is where the host meets that pure element (hexagonal close-packed Ti; diamond-cubic Si) or, if that comes first, where the other element's vacancies cost nothing. Each method has its own limits, which are named as in r²SCAN. These are outer bounds, which ignore antisites, the host's other compounds and any that the guest would form. A relaxation volume is by how much the defect would swell the crystal at a fixed shape (which the bulk modulus also assumes), from the cell's pressure. The strain energy is roughly what that swelling would take off the solution energy, and hasn't been taken off. A route's highest saddle includes the making of any vacancy, and so is its activation energy in equilibrium, along its easiest direction. Routes and sites that aren't listed aren't compared, and may be lower.", "known_errors": "These solution energies haven't been checked against measurements. Interstitials' barriers in compounds haven't been checked against measurements. In compounds, activation energies were on average 51% off the measured ones, and 9 of 10 were too high. That misses our mark for the values. In tests, a final mesh 1.6 times as dense moved 9 solution energies by 0.03 eV on average (0.9% of their size, and 0.06 eV at most). Cells of twice the size moved 15 solution energies by 0.05 eV on average (1.4% of their size, and 0.19 eV at most). VASP in our DFT code's place moved 9 solution energies by 0.01 eV on average (0.3% of their size, and 0.03 eV at most).", "host": {"name": "TiSi", "structure": "FeB type", "space_group": "Pnma (62)", "r²SCAN lattice constants, Å": [6.507, 3.631, 4.99], "r²SCAN bulk modulus, GPa": 155, "supercell": "96 sites, at least 11.91 Å from their images", "formation energy, eV per atom": {"r²SCAN": -0.81, "PBEsol": -0.85, "RPBE": -0.74, "optB86b-vdW": -0.77}, "r²SCAN mean Bader charges, e": {"Ti": 1.26, "Si": -1.26}, "r²SCAN chemical potentials, in eV from the pure elements'": {"Ti-rich": {"Ti": 0.0, "Si": -1.61}, "Si-rich": {"Ti": -1.61, "Si": 0.0}}}, "sites": {"on the Ti site": {"solution energy, eV": {"against pure Ti": {"r²SCAN": 3.5, "PBEsol": 3.22, "RPBE": 3.13, "optB86b-vdW": 3.23}, "Ti-rich": {"r²SCAN": 3.5, "PBEsol": 3.22, "RPBE": 3.13, "optB86b-vdW": 3.23}, "Si-rich": {"r²SCAN": 1.89, "PBEsol": 1.51, "RPBE": 1.65, "optB86b-vdW": 1.68}}, "agreement": "r²SCAN, PBEsol, RPBE and optB86b-vdW put its value against pure Ti from 3.13 to 3.50 eV, a spread of 11% of r²SCAN's value.", "in r²SCAN": {"guest's nearest atoms' distances, Å": {"Si": [2.48, 2.59, 2.59, 2.7, 2.7, 2.86, 2.9], "Ti": [3.05, 3.05, 3.19, 3.19]}, "guest's Bader charge, e": -0.75, "guest's Bader volume, Å³": 20.3, "guest's moment, μB": 0.0, "relaxation volume, Å³": 4.3, "those distances in the perfect crystal, Å": {"Si": [2.56, 2.57, 2.57, 2.57, 2.57, 2.72, 2.76], "Ti": [3.19, 3.19, 3.23, 3.23, 3.23, 3.23]}, "guest's distance from the site, Å": 0.21, "largest move of a host atom, Å": 0.11, "strain energy of the fixed cell, eV": 0.01, "atoms around the guest (x y z from it, Å)": "Si -0.74 0.00 -2.37; Si -1.29 1.84 1.29; Si -1.29 -1.84 1.29; Si 1.99 1.81 0.21; Si 1.99 -1.82 0.21; Si -0.71 0.00 2.78; Si 2.61 0.00 -1.26; Ti -2.16 1.82 -1.15; Ti -2.16 -1.82 -1.15; Ti 1.13 1.82 -2.36; Ti 1.13 -1.82 -2.36; Ti 1.10 1.82 2.63; Ti 1.10 -1.82 2.63; Ti -3.13 0.00 1.36"}}, "on the Si site": {"solution energy, eV": {"against pure Si": {"r²SCAN": 1.53, "PBEsol": 1.62, "RPBE": 1.43, "optB86b-vdW": 1.5}, "Ti-rich": {"r²SCAN": -0.08, "PBEsol": -0.09, "RPBE": -0.05, "optB86b-vdW": -0.05}, "Si-rich": {"r²SCAN": 1.53, "PBEsol": 1.62, "RPBE": 1.43, "optB86b-vdW": 1.5}}, "agreement": "r²SCAN, PBEsol, RPBE and optB86b-vdW put its value against pure Si from 1.43 to 1.62 eV, a spread of 12% of r²SCAN's value.", "in r²SCAN": {"guest's nearest atoms' distances, Å": {"Si": [2.42, 2.42], "Ti": [2.65, 2.66, 2.66, 2.68, 2.68, 2.81, 2.82]}, "guest's Bader charge, e": -1.93, "guest's Bader volume, Å³": 23.4, "guest's moment, μB": 0.0, "relaxation volume, Å³": 8.8, "those distances in the perfect crystal, Å": {"Si": [2.39, 2.39], "Ti": [2.56, 2.57, 2.57, 2.57, 2.57, 2.72, 2.76]}, "guest's distance from the site, Å": 0.02, "largest move of a host atom, Å": 0.1, "strain energy of the fixed cell, eV": 0.03, "atoms around the guest (x y z from it, Å)": "Si -0.56 1.83 1.47; Si -0.56 -1.83 1.47; Ti 0.92 0.00 -2.49; Ti -1.46 -1.89 -1.16; Ti -1.46 1.89 -1.16; Ti 1.90 -1.89 0.10; Ti 1.90 1.89 0.10; Ti 0.88 0.00 2.67; Ti -2.44 0.00 1.41; Si -3.21 0.00 -1.04; Si 3.25 0.00 -1.03"}}, "added, as an interstitial": {"solution energy, eV": {"r²SCAN": 4.38, "PBEsol": 4.17, "RPBE": 4.05, "optB86b-vdW": 4.19}, "agreement": "r²SCAN, PBEsol, RPBE and optB86b-vdW put it from 4.05 to 4.38 eV, a spread of 8% of r²SCAN's value.", "in r²SCAN": {"form": "The guest is on a site of Si, 0.05 Å from its centre. An atom of Si lies off the sites, 2.3 Å from the guest.", "guest's nearest atoms' distances, Å": {"Si": [2.3, 2.43, 2.43], "Ti": [2.66, 2.66, 2.75, 2.85, 2.86, 2.89, 2.89]}, "guest's Bader charge, e": -1.85, "guest's Bader volume, Å³": 22.5, "guest's moment, μB": 0.0, "relaxation volume, Å³": 25.4, "atoms around the guest (x y z from it, Å)": "Si -1.10 0.00 2.02; Si -0.63 -1.85 -1.44; Si -0.63 1.85 -1.44; Ti 1.88 -1.89 -0.07; Ti 1.88 1.89 -0.07; Ti 0.80 0.00 -2.63; Ti 1.17 0.00 2.60; Ti -2.50 0.00 -1.39; Ti -1.61 2.13 1.12; Ti -1.61 -2.13 1.12; Si 3.26 0.00 1.05; Si -3.32 0.00 1.05", "strain energy of the fixed cell, eV": 0.22}}}, "compared": {"Ti-rich": {"lowest of these sites": {"r²SCAN": "Si site", "PBEsol": "Si site", "RPBE": "Si site", "optB86b-vdW": "Si site"}, "each route's highest saddle over the guest on its lowest site, eV": {"as an interstitial": {"r²SCAN": 6.53, "PBEsol": 6.37, "RPBE": 6.1, "optB86b-vdW": 6.22}, "by Ti vacancies": {"r²SCAN": 9.76, "PBEsol": 9.56, "RPBE": 8.87, "optB86b-vdW": 9.25}, "by Si vacancies": {"r²SCAN": 4.24, "PBEsol": 4.24, "RPBE": 3.84, "optB86b-vdW": 4.08}}, "lowest of these routes": {"r²SCAN": "by Si vacancies", "PBEsol": "by Si vacancies", "RPBE": "by Si vacancies", "optB86b-vdW": "by Si vacancies"}}, "Si-rich": {"lowest of these sites": {"r²SCAN": "Si site", "PBEsol": "Ti site", "RPBE": "Si site", "optB86b-vdW": "Si site"}, "each route's highest saddle over the guest on its lowest site, eV": {"as an interstitial": {"r²SCAN": 4.92, "PBEsol": 4.77, "RPBE": 4.62, "optB86b-vdW": 4.67}, "by Ti vacancies": {"r²SCAN": 4.93, "PBEsol": 4.55, "RPBE": 4.43, "optB86b-vdW": 4.61}, "by Si vacancies": {"r²SCAN": 5.85, "PBEsol": 6.06, "RPBE": 5.32, "optB86b-vdW": 5.62}}, "lowest of these routes": {"r²SCAN": "as an interstitial", "PBEsol": "by Ti vacancies", "RPBE": "by Ti vacancies", "optB86b-vdW": "by Ti vacancies"}}}, "run_times": ["r²SCAN relaxation of the perfect supercell, in our DFT code (96 atoms): 67 s on 16 vCPUs (AMD EPYC).", "r²SCAN single points at the full cutoff, on the fine mesh with a search for lower electronic states, and on the coarse mesh, in our DFT code, 7 runs (96 to 97 atoms): 25 to 37 s each on one H100.", "single points in PBEsol, RPBE, optB86b-vdW, in our DFT code, 4 runs (96 to 97 atoms): 10 to 45 s each on one H100.", "relaxations of a reference crystal or molecule in each functional, in our DFT code, 8 runs (1 to 8 atoms): 6 to 63 s each on 8 vCPUs (AMD EPYC, Intel Xeon).", "a search for single sites' forms with the learned potential PET-MAD-S 1.6, which only proposes structures, 2 runs (96 atoms): 91 to 111 s each on 4 vCPUs (AMD EPYC).", "r²SCAN relaxations of one site, in our DFT code, 2 runs (96 atoms): 65 to 76 s each on 8 vCPUs (AMD EPYC 9755).", "a search for forms and paths with the learned potential PET-MAD-S 1.6, which only proposes structures (97 atoms): 868 s on 8 vCPUs (Intel Xeon).", "a stretch of the search for the lowest path, which is many r²SCAN relaxations and elastic bands, in our DFT code (97 atoms): 165 s on one H100."]}